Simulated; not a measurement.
{"film": "amorphous InGaZnO₄ of low density (5.53 g/cm³)", "defect": "one added H", "method": "Plane-wave PAW DFT in VASP 6.6.1, with the potentials In_d, Ga_d_GW, Zn, O and H, at 450 eV, in a periodic amorphous cell of about 72 metal atoms, made self-consistent at the one k-point (¼, ¼, ¼). Each run begins with a rough one in PBEsol, which in a charged cell gives a BRMIX warning, as it starts from neutral atoms. Every run is a single point at a structure that r²SCAN relaxed in our DFT code, in a cell that a learned potential had quenched. A defect's structure is a minimum from a search about one site. It needn't be the lowest there, nor its charge the stable one. The cell has one defect for about 100 O, and a uniform background cancels any charge. Its O are matched to the perfect film's by the least movement, which also names any vacant site, and a distance from the defect is from the nearest of that site and its H. r²SCAN and LAK are meta-GGAs, and HSE06 is a screened hybrid. A shift is a core electron's binding energy, as XPS sees it, less its element's mean in the perfect cell. An initial-state shift has no hole, and is that of the depth of r²SCAN's 1s level, for the metals too. A shift with the hole comes from the cost in total energy of taking an electron from one atom's O 1s, In 3d, Ga 2p or Zn 2p shell and out of the cell, while the valence electrons relax, without spin, and the atoms and the other core electrons are held. That cost less the 1s level's depth is set against its mean over eight O, or two atoms of that metal, drawn at random from the perfect cell, and the difference is added to the initial-state shift. A defect's cell is aligned with the perfect one on the levels of the half of the atoms that lie furthest from the defect. The atoms described are any hydroxyl's O, the nearest metal to any H on metal and, where electrons are trapped, the nearby metal or pair of metals whose spheres gain most s electrons in r²SCAN. Beside an H, those must also match the metals that hold the electrons in our DFT code. If that leaves no O or no metal, the most changed one is added, which is that within 4 Å whose 1s level the defect moves most, up or down. In, Ga and Zn count as bonded to O within 2.65, 2.35 and 2.5 Å, and to H within 2.45, 2.2 and 2.25, and H to O within 1.3.", "film's_making": "The film is modelled by 8 cubic, periodic and stoichiometric cells of 168 atoms, with no surface and no hydrogen of their own. A learned potential cooled each from a melt, at 10 K/ps from 1,900 to 700 K, in a swollen box that it then released, which left it less dense, with wider voids. r²SCAN relaxed the cells to zero pressure, though a cube keeps a shear stress of about 1 GPa, and aged them: it put a vacancy (neutral, and +2) or a proton at each O, or a hydride beside each metal atom, relaxed, undid that and relaxed again, and kept any form that was over 0.04 eV lower with no O–O or metal–metal bond. A wider search can still find lower ones. A sputtered or ALD film isn't made so, and its structure may differ.", "known_errors": "An initial-state shift can have the wrong sign beside a defect: in our first 450 or so defects, r²SCAN's hole added 0.4 to 1.0 eV at a hydroxyl, and took 0.3 to 1.0 eV from a metal with trapped electrons, 0.2 ± 0.1 from a hydride's metal and 0.1 ± 0.2 from an O beside a vacancy. Beside a charged defect that was alone, with no free carriers, the shifts would be roughly 0.2 eV higher for each positive charge and lower for each negative one, which can be 100% of them, and that isn't added. The few drawn atoms leave the zero of the shifts with a hole unsure by about 0.04 eV, or 8% of a shift of 0.5 eV. In five defects' cells, a cutoff of 600 eV or four k-points moved r²SCAN's shifts by at most 0.01 eV, or 2% of their mean size. Between gases, such shifts were within about 5% of those of PySCF with all electrons, though each metal had only two or three gases. No larger cell was tried, and no second code has repeated a film.", "lab_check": "Against hydroxyls' measured O 1s shifts in eight crystalline hydroxides and oxyhydroxides, r²SCAN's were 14% (0.16 eV) off on average, mostly too small, which passes our bar of 25%. LAK's and HSE06's were 12% off. In amorphous InGaZnO₄, ZnGa₂O₄ and ZnAl₂O₄, seven separations of O 1s from a metal's line, less the same in that metal's own oxide, were 92% (0.23 eV) off in r²SCAN, which misses that bar, though the sources themselves scatter by 0.1 to 0.3 eV. The shifts of metal–metal bonds in GaSe and InSe had the right sign and were 33% too small, but are too few for a test. No shift at a vacancy or a hydride was checked.", "series": "XPS shifts: added H atoms in amorphous InGaZnO₄ of low density (5.53 g/cm³)", "cell": {"name": "cell 3, site 116", "atoms_with_no_defect": "In24 Ga24 Zn24 O96", "side_Å": 13.13, "film's_density_g/cm³": 5.53}, "charge": "+1", "hydrogen_is": "a hydroxyl", "atoms_within_4_Å_of_the_defect_or_described_below,_by_their_numbers_in_this_cell,_xyz_in_Å": "H 168: 0.00 0.00 0.00; O 116: 0.90 -0.33 0.13; Ga 45: 1.09 -0.03 2.05; O 159: -0.65 0.51 2.23; Zn 60: 2.32 0.84 -0.82; Zn 54: 1.39 -2.38 -0.93; O 135: 1.72 2.55 -0.21; O 104: 2.97 -1.18 -1.19; O 164: 1.35 -1.67 2.78; O 100: 0.43 -3.52 0.23; Zn 53: 0.21 -2.97 1.99; Zn 66: -1.90 -0.76 2.94; In 1: -1.75 2.32 2.20; O 137: -1.80 -2.53 2.01; O 80: 2.46 0.98 2.64; O 145: -3.21 1.74 0.88; O 114: 0.52 -2.60 -2.88; Ga 41: 0.52 3.89 0.14", "about_this_form": ["The film doesn't go back once this defect is undone, so its changes include a lasting rearrangement."], "atoms": [{"line": "O 1s of atom 116", "is": "a hydroxyl's O", "neighbours_(and_how_many_O_each_metal_has)": "Ga at 1.95 Å (4 O), Zn at 2.07 Å (5 O), Zn at 2.36 Å (5 O); H at 0.968 Å", "from_the_defect_Å": 0.97, "in_the_perfect_film": "Ga at 1.85 Å (4 O), Zn at 1.87 Å (3 O), Zn at 1.97 Å (4 O)", "moved_from_there_Å": 0.26, "initial-state_shift_in_r²SCAN_eV": 1.03, "of_which_the_change_from_the_perfect_film_eV": 1.49, "shift_with_the_hole_eV": {"r²SCAN": 1.85, "LAK": 1.94, "HSE06": 1.89}}, {"line": "Ga 2p of atom 45", "is": "the most changed metal within 4 Å", "neighbours": "O at 1.80, 1.81, 1.84 and 1.95 Å; nearest metal Zn at 3.06 Å", "from_the_defect_Å": 2.32, "in_the_perfect_film": "O at 1.83, 1.83, 1.85 and 1.85 Å; nearest metal Zn at 3.03 Å", "moved_from_there_Å": 0.34, "initial-state_shift_in_r²SCAN_eV": -0.14, "of_which_the_change_from_the_perfect_film_eV": 0.53, "shift_with_the_hole_eV": {"r²SCAN": -0.06, "LAK": -0.09, "HSE06": -0.04}}], "other_atoms_within_4_Å": {"columns": "the atom (and its neighbours), its distance from the defect in Å, its initial-state shift in r²SCAN, and the change in that from the perfect film, in eV", "rows": ["O 159 (InGaZn) 2.38 -0.03 0.23", "Zn 60 (5 O, was 3 O) 2.60 0.00 -0.07", "Zn 54 (5 O, was 4 O) 2.91 -0.08 0.30", "O 135 (InGaZn) 3.09 -0.53 -0.06", "O 104 (InGaZn2, was InGaZn) 3.41 0.47 0.59", "O 164 (GaZn2) 3.51 -0.33 0.28", "O 100 (GaZn2) 3.55 -0.43 0.03", "Zn 53 (4 O) 3.58 -0.34 0.06", "Zn 66 (4 O) 3.58 -0.11 0.04", "In 1 (5 O) 3.64 -0.19 -0.05", "O 137 (InZn3) 3.70 -0.04 -0.03", "O 80 (Ga2Zn) 3.74 -0.28 -0.02", "O 145 (InGaZn) 3.75 -0.33 -0.07", "O 114 (GaZn3) 3.91 0.43 -0.06", "Ga 41 (4 O) 3.93 -0.45 -0.09"]}, "initial-state_shifts_in_r²SCAN_of_the_cell's_95_O_other_than_a_hydroxyl's": {"mean_change_from_the_perfect_film_of_the_9_within_4_Å_eV": 0.1, "greatest_eV": {"here": 0.79, "at_the_same_sites_in_the_perfect_film": 0.8}, "number_over_+0.8_eV": {"here": 0, "at_the_same_sites_in_the_perfect_film": 1}}, "rough_addition_to_the_shifts_beside_the_defect_if_it_were_alone,_with_no_background_or_free_carriers,_as_a_point_charge_in_the_film's_calculated_static_permittivity_eV": 0.23, "mean_seconds_for_one_hole_on_16_vCPUs,_with_the_last_two_starting_from_r²SCAN's_orbitals": {"the start in PBEsol": 242, "r²SCAN": 342, "LAK": 320, "HSE06": 2068}, "run_times": ["r²SCAN ground state, with core levels and field gradients, in VASP, 2 runs (168 to 169 atoms): 896 to 1,136 s each on 16 vCPUs (AMD EPYC).", "single points with a core hole in r²SCAN, then LAK, then HSE06, in VASP, 2 runs (169 atoms): 2,619 to 3,330 s each on 16 vCPUs (Intel Xeon).", "LAK ground state, with core levels and field gradients, in VASP (169 atoms): 1,092 s on 16 vCPUs (Intel Xeon).", "HSE06 ground state, with core levels and field gradients, in VASP (169 atoms): 3,119 s on 16 vCPUs (AMD EPYC)."]}